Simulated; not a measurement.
{"formula": "HfB2O5", "space_group": "P2_1/c", "property": "large polarons", "method": {"name": "r²SCAN, by Fröhlich's model and Feynman's solution of it, from the band masses, the Born charges and the vibrations at Γ", "program": "dft", "known_error": "In our tests on six simple semiconductors and halides, the electrons' coupling lay within 20% of the value that follows from measurements in five (listed by Devreese, arXiv:cond-mat/0004497) and was half of it in CuCl (whose measured phonon we took from memory), and holes, edges of d or f bands and compounds of Pb, Bi or Po weren't tested."}, "notes": ["Spin–orbit coupling is left out. Where an edge is made of the levels of Hf, other than s levels, it can change that carrier's mass severalfold, and the other values change with the mass.", "Masses are in electron masses, at the polar phonons' energy from each band edge, and α is the Fröhlich coupling. The model leaves out short-range forces, which can trap a carrier whatever its α.", "Here k is in the reciprocal vectors of the cell that is given.", "The remaining notes are on the crystal's structure and ground state.", "The gap in r²SCAN is typically 20 to 30% too narrow, by our tests."], "structure": {"cell": {"a": 4.384, "b": 6.906, "c": 8.97, "beta": 90.72}, "sites": [["Hf", "4e", 0.0012, 0.1123, 0.1707], ["B", "4e", 0.4643, 0.0869, 0.6664], ["B", "4e", 0.4727, 0.7293, 0.5764], ["O", "4e", 0.2132, 0.5903, 0.8206], ["O", "4e", 0.2315, 0.5971, 0.532], ["O", "4e", 0.3051, 0.1551, 0.8082], ["O", "4e", 0.3294, 0.6047, 0.1503], ["O", "4e", 0.3471, 0.2217, 0.5547]], "relaxed_in": "r²SCAN", "starting_structure": "a calculated one from the Materials Project"}, "values": {"electron_frohlich_coupling": 3.69, "electron_polaron_binding_meV": 333, "electron_polaron_mass_m_e": 7.0, "hole_frohlich_coupling": 4.97, "hole_polaron_binding_meV": 456, "hole_polaron_mass_m_e": null, "mean_longitudinal_polar_phonon_meV": 86}, "ground_state": {"method": "r²SCAN", "program": "dft", "energy_above_hull_meV_per_atom": 0, "magnetic_order": "none"}, "notes_on_the_results": {"notes": ["ε∞ is 3.78 and ε₀ is 10.9, and 1/ε∞ − 1/ε₀, as a mean over directions, is 0.173. The longitudinal polar modes that screen most lie between 39 and 158 meV. One mean stands for them only roughly.", "Electrons, at Γ: the conductivity mass is 2.8, and α uses ⟨√m⟩² = 2.6. Summed over the polar modes, α is 3.69, and with a mean phonon of 86 meV the length √(ħ/2mω) is 4.1 Å. The polaron is bound by 333 meV, and its mass is 7.0. By direction and band, the masses run from about 1.5 to 5.9 or more, so one mass stands for them only roughly. So heavy a carrier, with so short a length, may really be a small polaron, which this model doesn't describe.", "Holes, at the zone-boundary point k = (0.5, 0, 0): the conductivity mass is 5.0, and α uses ⟨√m⟩² = 4.7. Summed over the polar modes, α is 4.97, and with a mean phonon of 85 meV the length √(ħ/2mω) is 3.1 Å. The polaron is bound by 456 meV, and its mass is 24. With the band's anisotropy, the coupling adds to the polaron's mass, to first order, as α = 5.99 would in a round band. By direction and band, the masses run from about 1.7 to 8.9 or more, so one mass stands for them only roughly. The polaron's mass counts as no value, since at so strong a coupling it rises steeply with any error in α, and the carrier may trap itself. Many carriers would lie further from the edge than the band was followed, so the conductivity mass and the polaron's mass are rough. Another valley at a point near k = (0.03, 0.39, −0.3), 0.06 eV further from the gap, is left out.", "Each band within 0.12 eV of an edge is calculated out to 0.4 Å⁻¹ from it, and interpolated smoothly between the calculated directions. The conductivity mass is from the carriers' mean squared speed in those bands, by Boltzmann's weights. Their kT is set to two fifths of the phonons' energy, so that a parabolic band's current would be carried at that energy.", "For the coupling and the range of masses, a band is taken as a parabola in each direction, which understates α and the polaron's mass where it flattens further out. Where it doesn't reach the phonons' energy, the parabola is fitted where it comes nearest to that, and is rough. In the coupling, a split-off band counts by its Boltzmann factor at 300 K, or is left out if it's over 0.04 eV away and flat in some direction. A polaron's mass is the conductivity mass times the factor that Feynman's whole solution gives for the ellipsoid that best fits its band."]}, "run_times": {"this_property": ["r²SCAN DFPT Γ-point phonons, permittivity and Born charges with their ground state (32 atoms, 36 k-points, further k-points of its own for the field's response): 97 s on 16 vCPUs (AMD EPYC).", "r²SCAN single point with band energies, 5 runs (32 atoms, 36 k-points): from 9 s (bands at 27 k-points) to 21 s (bands at 105 k-points) on 16 vCPUs (AMD EPYC), summing to 71 s.", "Together these used 45 vCPU-minutes."]}}